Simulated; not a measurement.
{"formula": "Sc6SbTe2", "space_group": "Pnma", "property": "Mössbauer parameters", "of": {"nucleus": "121Sb"}, "method": {"name": "r²SCAN", "program": "dft", "known_error": "In our tests its isomer shifts missed 16 measured ones by 0.5 mm/s on average, and its quadrupole couplings missed 83 measured ones of various elements, three of them Sb's, by 10% in the median."}, "notes": ["The parameters are for atoms at rest. Velocities are for the γ ray of 37.13 keV. The coupling is eQVzz, for the ground level's tabulated quadrupole moment Q of −543 mb (Stone, IAEA, INDC(NDS)-0833, 2021).", "The hyperfine field rests on the calculated magnetic order, leaves out its orbital and dipolar parts, and isn't given as a value. At Sb in Pd₂MnSb it was 15% too large (Phys. Rev. C 13, OSTI 7362589).", "The isomer shift is against InSb, from the density at the nucleus by a straight line that is fitted to the measured shifts of 16 sites. In our tests that line put InSb itself at +0.47 mm/s, and not at zero. How well it ranks similar crystals hasn't been tested.", "Spin–orbit coupling is left out, which can move the gradients at and beside Sb and Te. In our tests it moved some heavy elements' by next to nothing, and Bi's in Bi₂Se₃ by over half.", "The gradients are those of the magnetic state, whose order, uneven filling of the orbitals or slight distortion can give a site a gradient or an asymmetry that the structure's symmetry forbids."], "caution": "The crystal's structure or ground state is in some doubt; see the notes after the results.", "structure": {"cell": {"a": 19.947, "b": 4.02, "c": 10.713}, "sites": [["Sc", "4c", 0.0078, 0.25, 0.1052], ["Sc", "4c", 0.1066, 0.25, 0.8399], ["Sc", "4c", 0.162, 0.25, 0.5332], ["Sc", "4c", 0.2736, 0.25, 0.2522], ["Sc", "4c", 0.3629, 0.25, 0.569], ["Sc", "4c", 0.4695, 0.25, 0.8767], ["Sb", "4c", 0.424, 0.25, 0.1442], ["Te", "4c", 0.1254, 0.25, 0.2742], ["Te", "4c", 0.2357, 0.25, 0.9667]], "relaxed_in": "r²SCAN", "starting_structure": "a guess, made by putting other elements into another crystal's structure, and relaxing or resizing it with learned potentials"}, "values": {"sites": {"Sb": {"isomer_shift_mm_per_s": 2.02, "quadrupole_coupling_mm_per_s": 3.44, "Vzz_1e21_V_per_m2": -7.85, "asymmetry": 0.58, "Vzz_axis": "along b", "contact_hyperfine_field_T": null}}}, "ground_state": {"method": "r²SCAN", "program": "dft", "energy_above_hull_meV_per_atom": 0, "magnetic_order": "ferromagnetic", "kind_of_order_is_decided_in_this_method": false}, "notes_on_the_results": {"notes": ["At Sb the calculation gives a contact hyperfine field of −3.7 T, counted as positive along the crystal's net spin moment.", "By Löwdin's projections, Sb's valence shell holds 1.54 s and 4.08 p electrons, of which the p orbital along the axis of Vzz holds 1.37 electrons, and the two across it 1.36 each on average. These counts move charge from anions to cations, so they compare only between sites with like neighbours, and to about 0.03 electron. In our tests an imbalance of under 0.2 electron followed the gradient poorly. In a few test crystals an s electron was worth about −19 mm/s of shift, and a p electron +1.", "The remaining notes are on the crystal's structure and ground state.", "The magnetic order is undecided, since the lowest states are too close to rank with confidence. DFT often gives a metal weak moments that the real one lacks, so this one's may not be real."]}, "run_times": {"this_property": ["r²SCAN single point with electric field gradients, 2 runs (36 atoms, spin-polarised): 2.1 min (72 k-points) and 3.4 min (120 k-points) on 16 vCPUs (AMD EPYC).", "r²SCAN single point (36 atoms, 108 k-points, spin-polarised): 4.6 min on 16 vCPUs (AMD EPYC).", "Together these used 2.7 vCPU-hours."]}}